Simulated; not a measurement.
{"property": "capture of carriers at a defect's level", "host": "4H-SiC", "formula": "SiC", "space_group": "P6_3mc", "defect": "S on a site of Si", "symbol": "S_Si", "level": "(+2/+1)", "lies_on": "the quasi-cubic site of Si", "series": ["Capture at the levels of S_Si in 4H-SiC", "Capture at the (+2/+1) level of S_Si in 4H-SiC, alone and with a neighbouring defect", "Capture at the (+2/+1) level of defects on a site of Si in 4H-SiC", "Capture at the (+2/+1) level of S on a group-IV site, in several hosts"], "method": "Every value is calculated by DFT, and not measured, in our plane-wave PAW DFT code. Each is under its method's name: the screened hybrid HSE06; DD-r²SCAN, which is r²SCAN with a share of 1/ε∞ = 0.151 of unscreened exact exchange; the middle-range hybrid HISS; or plain r²SCAN, whose gap is too narrow. The cell has 160 sites, on r²SCAN's lattice, with a shifted 2×2×2 k-mesh and smooth cutoffs centred on 390 eV (HSE06, DD-r²SCAN, HISS and r²SCAN). Each charge's start came from a search of many sites, shapes and spins in r²SCAN and HSE06. HSE06 relaxed those starts. To find two states that a downhill path joins, one charge's structure is then given the other charge and relaxed. Each method relaxed both states at those spins, and followed each along the line through the minima, with closed shells kept unpolarised. Lower electronic states were searched for at both minima's structures, and not at the other points. The points take a looser SCF tolerance than the default, which moved a test's energy by under 0.2 meV. Where the carrier leaves its orbital on the defect, the difference of the two curves is extended as a straight line. Levels have Kumagai and Oba's correction (Phys. Rev. B 89, 195205), and count from that method's own band edges. The ions beyond the cell are added, as a second vibration that a point charge displaces, to the relaxation energies, Huang–Rhys factors, light, barriers and cross-sections. Cross-sections follow Alkauskas, Yan and Van de Walle (Phys. Rev. B 90, 075202), on each method's anharmonic curves. All take HSE06's electron–phonon coupling with the bands within 26 meV of the edge, uncorrected for the cell's charge, and a point charge's Sommerfeld factor at HSE06's harmonic mean mass. That analysis is by our own code. There is no spin–orbit coupling, dispersion term, vibrational entropy or narrowing of the gap by vibrations.", "lab_check": {"result": "This kind missed most of the marks that were set before it was compared with measurements. Only its levels passed. The figures are HSE06's, mostly for Si, Ge and GaN, and no gate oxide or silicon nitride was checked.", "levels": "Passed in HSE06 and DD-r²SCAN, and missed in the other two. 55 of 57 were found, and missed by 0.13 eV on average (10% of the gap), and by up to 0.67. DD-r²SCAN's missed by 0.13, HISS's by 0.18 and r²SCAN's by 0.28. Differences within a host missed by 0.14 eV, which is 90% of their mean size, though those over 0.2 eV had the right sign in 93% of pairs. The only three in oxides (Ga₂O₃ and ZnO) were all about 0.4 eV too shallow (34 to 71% of their depth). HSE06's gaps of GaN and AlN are 8% too narrow, and the other hybrids' 5 to 16% too wide. Oxides' gaps may be further off.", "relaxation_energies": "Missed. 20 were too large by 0.17 eV on average (53% of the measured mean), as an offset and not a factor, and the other hybrids' were larger still. In GaN about 0.07 eV of that comes from how the measured ones are defined. Changes within a host were good to 28%, and those over 0.1 eV had the right sign in 96% of pairs. Ten phonon energies were 37% too low, largely as they leave out the ions beyond the cell.", "light": "Missed. All 16 energies were too low, by 0.45 eV on average (17%; DD-r²SCAN's missed by 12% and HISS's by 11%) and by up to 1.3 in ZnO, though changes over 0.2 eV within a host all had the right sign. Ten widths in GaN were within 11% on average, but their order was unreliable.", "cross_sections": "Missed badly. 30 of 44 got a value. The 16 that release under three times their relaxation energy were off by a median factor of 10, and by up to 10⁵. The other 14 were off by a median factor of about 6,000, and by up to 10¹⁰ or more, nearly all too low, as were all 7 at attractive centres.", "barriers": "Missed. The cross-sections' own had a value for only 11, which missed by 0.02 eV on average, or as much as their size. Of the 16 classical barriers on the curves, 8 were under 0.1 eV, and the rest were 0.12 to 2.3 eV. So a high barrier or a small cross-section here doesn't show that the real capture is slow."}, "known_error": "A random sample, of 69 levels of 25 defects, was repeated in HSE06 in a cell about twice as large, at one k-point. In gaps over 2 eV the levels moved by 0.3% of the gap on average, the relaxation energies by 1.5% of their mean and the barriers by 5% of theirs. In narrower gaps those were 1.3%, 7% and 27%, the last mostly in a few cases. Cross-sections typically moved under twofold, but at worst by over 10⁵ (in Ge). By the later, fuller set of those repeats, about one in nine distances between the minima, and one in seven Huang–Rhys factors, moved by 10% or more. Searching 26 crossings in all coordinates changed their barriers by about 20% of their mean, and lowered 5 by over 0.1 eV. In a small cell, VASP's HSE06 repeated 172 sums of the two relaxation energies to 0.3% of their mean in the wider gaps, and to 0.5% in the narrower. In one more it ended in another electronic state, and was 55% higher. A barrier that rests on an extended curve is rough. Searching 47 defects again, with three times the random moves, found a state that was over 0.1 eV lower at 5 of their 154 stable charges (3%), all in oxides.", "definitions": "Q is the mass-weighted distance along the straight line from the higher charge's minimum (x = 0) to the lower's (x = 1). A charge's relaxation energy is its energy at the other's structure above its own minimum. Its phonon energy is from the cell's curvature along Q about that minimum, and its Huang–Rhys factor counts the phonons in its relaxation. A barrier on the curves is the least classical energy at which the two states meet, with the carrier at its band's edge. Tunnelling or a crossing off the line can make a real activation energy far lower, and a repulsive centre's field adds to it. Marcus's is (released − λ)²/4λ, for the mean relaxation energy λ, where the two are within twofold. A capture is inverted if it releases more than the final charge's relaxation energy. Light's energies are vertical ones, between the level and that band's edge. They're given where they lie in the gap and both charges keep the carrier on the defect, and don't show that it glows. A width is at half height, for a Gaussian. It takes one vibration along the line for all those in the cell, and so is narrower than they would give wherever soft and stiff ones both take part. A cross-section is for direct capture by many phonons alone, into one final structure, and is the coefficient over √(3kT/m), with the density-of-states mass. It leaves out capture through excited or hydrogen-like states, other vibrations, Auger capture and light, so a real one can be far larger. The carrier is taken to be in its band, though many oxides trap holes by themselves. A host's atom between the sites, with an empty site beside it, has sometimes just swung aside by about 1 Å, with its bonds whole. A small v is a vacancy.", "notes_with_values_in_HSE06_unless_they_name_another_method": ["Some of these results are doubtful; see the notes after them."], "band_gap_eV": {"HSE06": 3.14, "DD-r²SCAN": 3.5, "HISS": 3.68, "r²SCAN": 2.61}, "level_above_valence_band_eV": {"HSE06": 2.09, "DD-r²SCAN": 2.11, "HISS": 2.33, "r²SCAN": 1.59}, "distance_between_the_minima_u½Å": {"HSE06": 1.99, "DD-r²SCAN": 2.05, "HISS": 2.17, "r²SCAN": 1.96}, "longest_move_of_an_atom_Å": {"HSE06": 0.38, "DD-r²SCAN": 0.4, "HISS": 0.42, "r²SCAN": 0.37}, "part_of_each_relaxation_energy_from_ions_beyond_the_cell_eV": 0.09, "states": [{"charge": 2, "net_spin_μB": 0, "structure_in_HSE06": "One S lies on a 4-fold site of Si, with 4 C at 1.79 Å.", "relaxation_energy_eV": {"HSE06": 1.29, "DD-r²SCAN": 1.3, "HISS": 1.5, "r²SCAN": 1.15}, "phonon_energy_meV": {"HSE06": 73, "DD-r²SCAN": 72, "HISS": 75, "r²SCAN": 70}, "Huang_Rhys_factor": {"HSE06": 17.0, "DD-r²SCAN": 18.0, "HISS": 20.0, "r²SCAN": 16.0}}, {"charge": 1, "net_spin_μB": 1, "structure_in_HSE06": "One S lies on a 4-fold site of Si, with 4 C at 1.80 to 2.34 Å.", "relaxation_is_a_rough_one_from_an_extended_curve_in": "HSE06, HISS and r²SCAN", "relaxation_energy_eV": {"HSE06": 1.03, "DD-r²SCAN": 0.9, "HISS": 1.23, "r²SCAN": 0.99}, "phonon_energy_meV": {"HSE06": 46, "DD-r²SCAN": 48, "HISS": 48, "r²SCAN": 47}, "Huang_Rhys_factor": {"HSE06": 21.0, "DD-r²SCAN": 18.0, "HISS": 24.0, "r²SCAN": 20.0}}], "electron_capture": {"reaction": "S_Si(+2) + e⁻ → S_Si(+1)", "centre": "attractive", "energy_released_eV": {"HSE06": 1.05, "DD-r²SCAN": 1.39, "HISS": 1.35, "r²SCAN": 1.02}, "barrier_rests_on_an_extended_curve_in": "HSE06, DD-r²SCAN, HISS and r²SCAN", "barrier_on_the_curves_eV": {"HSE06": 0.0, "DD-r²SCAN": 0.06, "HISS": 0.01, "r²SCAN": 0.0}, "Marcus's_barrier_eV": {"HSE06": 0.0, "DD-r²SCAN": 0.02, "HISS": 0.0, "r²SCAN": 0.0}, "emitted_light_eV": {"DD-r²SCAN": 0.49}, "absorbed_light_that_frees_the_carrier_eV": {"HSE06": 2.34, "DD-r²SCAN": 2.69, "HISS": 2.85, "r²SCAN": 2.16}, "direct_multiphonon_cross_section_at_300_K_cm²": {"HSE06": 7.8e-14, "DD-r²SCAN": 3.1e-14, "HISS": 8e-14, "r²SCAN": 7.8e-14}, "its_range_among_the_hybrids_in_decades": 0.4, "in_HSE06": {"coupling_eV_per_u½Å": 0.028, "coupling_taken_at": "S_Si(+1)", "Sommerfeld_factor_at_300_K": 19.0, "coefficient_at_300_K_cm³_per_s": 1.5e-06, "cross_section_cm²": {"150 K": 1.6e-13, "450 K": 4.8e-14}, "its_activation_energy_near_300_K_eV": -0.03}}, "hole_capture": {"reaction": "S_Si(+1) + h⁺ → S_Si(+2)", "centre": "repulsive", "energy_released_eV": {"HSE06": 2.09, "DD-r²SCAN": 2.11, "HISS": 2.33, "r²SCAN": 1.59}, "barrier_on_the_curves_eV": {"r²SCAN": 0.08}, "Marcus's_barrier_eV": {"HSE06": 0.18, "DD-r²SCAN": 0.23, "HISS": 0.17, "r²SCAN": 0.06}, "emitted_light_eV": {"HSE06": 0.8, "DD-r²SCAN": 0.81, "HISS": 0.83, "r²SCAN": 0.44}, "its_width_at_0_K_eV": {"HSE06": 0.51, "DD-r²SCAN": 0.5, "HISS": 0.53}, "absorbed_light_that_frees_the_carrier_eV": {"DD-r²SCAN": 3.01}, "direct_multiphonon_cross_section_at_300_K_cm²": {"HSE06": 2.4e-20, "DD-r²SCAN": 1.7e-20, "HISS": 1.9e-20, "r²SCAN": 2.7e-19}, "its_range_among_the_hybrids_in_decades": 0.1, "in_HSE06": {"coupling_eV_per_u½Å": 0.034, "coupling_taken_at": "S_Si(+1)", "Sommerfeld_factor_at_300_K": 0.0028, "coefficient_at_300_K_cm³_per_s": 2.2e-13, "cross_section_cm²": {"150 K": 1.8e-21, "450 K": 1.3e-19}, "its_activation_energy_near_300_K_eV": 0.1}}, "agreement_between_methods": {"the_level_lies": {"in the gap's upper half": "HSE06, DD-r²SCAN, HISS and r²SCAN"}, "the_lower_barrier_on_the_curves_is": {"the electron's": "HSE06, DD-r²SCAN, HISS and r²SCAN"}, "the_electron's_capture_is": {"inverted": "HSE06, DD-r²SCAN, HISS and r²SCAN"}, "the_hole's_capture_is": {"inverted": "HSE06, DD-r²SCAN, HISS and r²SCAN"}, "range_of_λ_among_the_hybrids_as_percent_of_its_mean": 22}, "atoms_in_HSE06": {"orbital_that_takes_the_carrier": "By Löwdin's projections at x = 0.5 and one k-point, which can make like atoms differ, it has 35% on C2 (mostly p) and 24% on S1 (mostly p), and 6% on the half of the atoms that is furthest from the defect.", "bonds_and_near_distances_that_change_most_Å_from_+2_to_+1": ["C2–S1 1.789 → 2.339", "Si5–C2 1.962 → 1.839", "Si3–C2 1.955 → 1.836", "C2–Si2 1.953 → 1.836", "C3–Si4 1.955 → 1.897", "C1–Si1 1.953 → 1.899"], "columns": "atom | place at x = 0, in Å from the defect's middle | move to x = 1, in Å | moments at x = 0 and 1, in μB | Bader charges likewise", "nearest_atoms": ["S1 | 0.00 0.00 0.00 | -0.14 0.07 0.06 | 0.00 0.18 | 0.48 0.32", "C1 | -1.46 -0.84 -0.59 | -0.09 0.01 0.01 | 0.00 0.01 | -1.93 -2.00", "C2 | 1.46 -0.84 -0.60 | 0.31 -0.18 -0.13 | 0.00 0.41 | -1.93 -2.31", "C3 | 0.00 1.69 -0.60 | -0.05 0.06 0.01 | 0.00 0.01 | -1.93 -2.00", "C4 | 0.00 0.00 1.79 | -0.06 0.03 0.06 | 0.00 0.01 | -1.94 -2.00", "Si1 | -3.10 0.03 0.02 | -0.04 0.00 0.00 | 0.00 0.01 | 2.86 2.88", "Si2 | 3.10 0.03 0.02 | 0.04 -0.04 -0.03 | 0.00 0.04 | 2.86 2.88", "Si3 | 1.52 -2.70 0.02 | 0.05 -0.01 -0.03 | 0.00 0.04 | 2.86 2.88", "Si4 | -1.57 2.67 0.02 | -0.01 0.02 0.00 | 0.00 0.01 | 2.86 2.88", "Si5 | 1.53 -0.88 -2.56 | 0.06 -0.04 0.01 | 0.00 0.05 | 2.85 2.88"]}, "curves_in_HSE06": {"columns": "x | Q in u½Å | the cell's energy in eV above its own minimum, of S_Si(+2) | of S_Si(+1). Brackets mark a point that the curve leaves out, as one charge's electrons are changing their state there or before it, and a dash one that wasn't obtained.", "points": ["-0.71 | -1.42 | 2.674 | –", "-0.57 | -1.14 | 1.461 | –", "-0.42 | -0.83 | 0.642 | –", "-0.28 | -0.56 | 0.255 | (0.940)", "0.00 | 0.00 | 0.000 | (0.643)", "0.25 | 0.50 | 0.122 | (0.472)", "0.50 | 0.99 | 0.404 | 0.240", "0.75 | 1.49 | 0.774 | 0.063", "1.00 | 1.99 | 1.200 | 0.000", "1.37 | 2.73 | 1.921 | 0.142", "1.77 | 3.52 | 2.801 | 0.586", "2.21 | 4.40 | 3.911 | 1.380", "2.70 | 5.36 | (5.324) | 2.584"]}, "host_crystal": {"primitive_cell_Å": ["3.0779 0.0000 0.0000", "-1.5390 2.6655 0.0000", "0.0000 0.0000 10.0772"], "supercell_matrix": [[0, 4, 0], [2, -1, -1], [-5, -2, 0]], "nearest_image_Å": 12.3, "means_over_directions_in_r²SCAN": {"optical_permittivity": 6.64, "static_permittivity": 10.0, "mean_longitudinal_optical_phonon_meV": 121}, "masses_of_one_band_and_valley_in_HSE06": {"electron": {"density_of_states": 0.35, "harmonic_mean": 0.34}, "hole": {"density_of_states": 1.6, "harmonic_mean": 0.68}}}, "notes_on_the_results": {"notes_with_values_in_HSE06_unless_they_name_another_method": ["The search for starts, in HSE06 or r²SCAN, met a state a little under its own lowest S_Si(+1), at this charge or another, in which the host had rearranged further or another defect had formed. That state wasn't taken as a start.", "In HSE06 and r²SCAN the curves leave out one or more points at or between the minima, from where the energy or slope breaks from their trend, so barriers beyond that are less sure.", "In DD-r²SCAN the carrier changes its orbital on the defect between the minima. The curves keep to one orbital, so barriers beyond that change are less sure."]}, "run_times": ["HSE06 relaxation and search for lower electronic states in our DFT code, 3 runs (160 atoms): 18 to 24 s each on one H200.", "HSE06 in our DFT code: both charges' relaxations, the points of both curves, and the searches for lower electronic states (160 atoms): 153 s on one H200.", "HSE06 relaxation of the perfect supercell, and band edges in the primitive cell, in our DFT code (160 atoms): 12 s on one H200.", "HSE06 electron–phonon couplings with the band edges in our DFT code (160 atoms): 93 s on one H200.", "DD-r²SCAN in our DFT code: both charges' relaxations, the points of both curves, and the searches for lower electronic states (160 atoms): 197 s on one H200.", "DD-r²SCAN relaxation of the perfect supercell, and band edges in the primitive cell, in our DFT code (160 atoms): 15 s on one H100.", "HISS in our DFT code: both charges' relaxations, the points of both curves, and the searches for lower electronic states (160 atoms): 225 s on one H200.", "HISS relaxation of the perfect supercell, and band edges in the primitive cell, in our DFT code (160 atoms): 33 s on one H200.", "r²SCAN in our DFT code: both charges' relaxations, the points of both curves, and the searches for lower electronic states (160 atoms): 675 s on 32 vCPUs (AMD EPYC).", "r²SCAN relaxation of the perfect supercell, and band edges in the primitive cell, in our DFT code (160 atoms): 17 s on 32 vCPUs (AMD EPYC)."]}